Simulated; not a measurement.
{"formula": "MgTi2O4", "space_group": "I4_1/a", "property": "core-level binding energy in X-ray photoemission", "of": {"line": "Ti 2p3/2"}, "method": {"name": "r²SCAN+U (U = 1.4 eV on Ti) without the valence electrons' spin–orbit coupling, with a core electron taken out of one atom in a supercell of 56 atoms, and the valence electrons relaxed (ΔSCF)", "program": "dft", "known_error": "We have set no line with a U against a measurement. Without one, r²SCAN's own energies in crystals with a gap were usually too high, by up to 1.3 eV for a 1s line and 3.8 for others."}, "notes": ["Counted from the valence band's top, an energy tells as much of that top as of the atom's charge, and a spectrum that is counted from the Fermi level would lie higher.", "Whether the hole leaves its atom in the same spin state wasn't checked.", "The energies are the calculation's own, with no measured line to set their scale. In the supercell, the DFT code's search for a lower state of the electrons was off. Satellites, vibrations and surfaces are left out.", "The remaining notes are on the crystal's structure and ground state.", "r²SCAN+U can choose the wrong magnetic order, or give one to a crystal that really has none.", "A U can give moments to a compound with one d electron that really has none, as it does the metal SrVO₃, and VO₂, whose ions really pair.", "With a U, an order of the d orbitals can distort a crystal far more than it really does."], "caution": "Some of these results are doubtful; see the notes after them.", "values": {"binding_energy_from_the_valence_band_top_eV": 456.84, "counted_from": "the valence band's top"}, "structure": {"origin_choice": 2, "cell": {"a": 6.038, "c": 8.625}, "sites": [["Mg", "4a", 0, 0.25, 0.125], ["Ti", "8d", 0, 0, 0.5], ["O", "16f", 0.0116, 0.0211, 0.7442]], "relaxed_in": "r²SCAN+U (U = 1.4 eV on Ti)", "starting_structure": "a calculated one from the Materials Project"}, "ground_state": {"method": "r²SCAN+U", "program": "dft", "energy_above_hull_meV_per_atom": 0, "magnetic_order": "antiferromagnetic"}, "notes_on_the_results": {"notes": ["The spins were started in the crystal's antiferromagnetic order. The calculated moment on Ti, if it is real, would split the line into a multiplet. The hole's spin is lined up with it in the cheaper way, and only that one energy is given.", "The hole leaves the supercell charged. The DFT code adds 0.56 eV for its periodic images, with the electrons' permittivity of 4.2 that it gives in PBEsol+U.", "The DFT code warns that with a hole the electrons may not have ended in the intended state or in the lowest, so that energy is less sure.", "The remaining notes are on the crystal's structure and ground state.", "The crystal's relaxation began in space group Fd-3m with 14 atoms in the primitive cell, and didn't keep that symmetry."]}, "run_times": {"this_property": ["r²SCAN+U single point (28 atoms, 54 k-points, spin-polarised): 18 s on 16 vCPUs (AMD EPYC).", "PBEsol+U DFPT permittivity and Born charges with their ground state (28 atoms, 96 k-points, 384-point k-mesh for the field's response in a reduced basis, spin-polarised): 5.4 min on 16 vCPUs (AMD EPYC).", "pydefect, image-charge correction: 2 s on 4 vCPUs (Intel Xeon).", "r²SCAN+U ΔSCF core-level binding energy from a ground state and a core-hole run (56 atoms, 3×3×3 k-mesh, spin-polarised): 4.8 min on 16 vCPUs (AMD EPYC).", "r²SCAN single point (28 atoms, 54 k-points, spin-polarised): 14 s on 16 vCPUs (AMD EPYC).", "r²SCAN ΔSCF core-level binding energy from a ground state and a core-hole run, with its SCF unconverged (56 atoms, 36 k-points, spin-polarised): 8.6 min on 16 vCPUs (AMD EPYC).", "Together these used 5.2 vCPU-hours."]}}